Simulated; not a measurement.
{"material": "amorphous SiO₂/largely crystalline HfO₂ with an oxide layer of 75% Nb and 25% Th", "family": "dipole layers between amorphous silica and largely crystalline hafnia", "design": {"dopant": "Nb", "codopant": "Th", "share": 25}, "added_cations_1e14_per_cm2": {"Nb": 5.44, "Th": 1.81}, "method": "Learned potentials made this structure. NEP89 quenched the two films, and PET-MAD relaxed them, and then, with every mass set to 25 u, melted the middle of the stack at 5000 K, held it at 3200 K for 4.5 ps, cooled it to 1400 K in 9 ps and then to 100 K, and relaxed it. r²SCAN at 500 eV (PAW, Γ point, dipole correction) then relaxed it for up to 12 steps, towards 0.12 eV/Å. Atoms tagged 0 stayed where the potentials put them, and those tagged 2 moved as one body. The undoped stacks' and crystalline oxides' values were calculated beforehand in the DFT code, with the same PAW files. A threshold shift is the vacuum step of a blank, which is the same stack with a layer of HfO₂, less this stack's.", "check_against_measurements": "This method missed its check: for six elements, differences between mean shifts were 0.32 V off, where 0.25 was allowed and predicting no change gives 0.44. That supports a large change's direction, and not its size. The other quantities are unchecked. No measured shift was compared for Nb. No measured shift was compared for Th.", "limits": "There is no silicon channel, gate metal or fixed charge, and the layer was put at the interface by hand. The potentials have no explicit long-range electrostatics. PET-MAD's energies favour large dipoles more than r²SCAN's do, so it probably exaggerates differences between layers. The slab's free faces can set its gap. The melt's height is fixed by an assumed volume for each oxide, which the added thickness mostly repeats.", "note": "This is one small glass. Its step scatters from glass to glass by 0.6 to 1.2 V, depending on the layer, so only the mean of many is a prediction. A state's shares are as the DFT code divides it among the atoms, and another division would give other shares.", "zero_of_the_shifts": "The blank only adds HfO₂ to HfO₂, which should shift nothing, yet its vacuum step lies 0.26 ± 0.05 V from that of the stack with no layer, for an unknown cause. So the zero of these shifts is unsure by about that much, and those from the blank were mostly more negative than the measured ones. This layer's mean shift is negative from the blank and positive from the stack with no layer, so the calculation doesn't show which way it moves a threshold.", "threshold_shift_of_all_cells_V": {"mean": -0.131, "standard_error": 0.058, "cells": 126, "mean_from_the_stack_with_no_layer": 0.15}, "r2SCAN": {"vacuum_step_hafnia_less_silica_eV": -1.073, "slab_gap_eV": 3.454, "highest_filled_state_shares": {"O": 0.96, "Si": 0.01, "Hf": 0.01, "Th": 0.01, "Nb": 0.02}, "lowest_empty_state_shares": {"O": 0.34, "Si": 0.0, "Hf": 0.02, "Th": 0.01, "Nb": 0.62}, "threshold_shift_V": -0.344, "largest_force_left_eV_per_angstrom": 0.105, "dopants": {"Nb": {"effective_coordination_number": 4.37, "oxygen_bond_angstrom": 1.892, "share_of_its_oxygens_on_Si": 0.29, "share_of_its_oxygens_on_Hf": 0.42}, "Th": {"effective_coordination_number": 5.72, "oxygen_bond_angstrom": 2.341, "share_of_its_oxygens_on_Si": 0.27, "share_of_its_oxygens_on_Hf": 0.36}}, "Si_O_Si_bridges": 43, "oxygens_on_one_Si": 10, "O_O_bonds": 0}, "structure_from_the_learned_potentials": {"cell_angstrom": [10.5, 10.5, 30.0], "elements": "O O O O O O Si O O O O O Si Si O O Si O O Si O O Si Si O O O Si O Si Si O O O O O Si O O O Si O O Si Si Si O Si Si Si Si Si O O Si Si O O O O O Si O O Si O O O O O O O Hf O Hf Hf O Hf Hf Hf O Hf O O O O O O O Hf Hf O Hf Hf O O O O Hf O O O Hf O O O O Hf O O O O O Hf O O O Hf Hf Hf O Hf O O O Hf Hf O O O O O O O O O O Hf Hf O O O Hf O Th O O O O O O O Nb O O O Th O Nb Nb Nb O Nb O O O O Nb O O O", "tags": "110111010000111101000011111101010110011010100010111110011111100110000001211121212222122121212111212211212112111221112111122221221122122221211122111111111111111111111111111", "positions_angstrom": [[1.178, 1.936, 12.83], [3.861, 1.131, 13.323], [5.738, 10.232, 6.392], [5.291, 7.404, 13.789], [1.625, 4.873, 10.837], [4.034, 0.517, 10.821], [6.43, 6.566, 7.621], [8.521, 8.357, 13.048], [1.25, 0.537, 7.506], [0.655, 1.933, 5.385], [3.642, 8.702, 6.831], [6.142, 5.999, 9.142], [3.007, 4.85, 11.689], [4.945, 6.529, 10.094], [10.056, 1.371, 9.208], [1.841, 7.669, 14.563], [0.728, 7.141, 8.022], [5.046, 2.588, 9.588], [9.621, 7.134, 5.475], [8.644, 1.46, 8.36], [10.139, 5.967, 7.779], [3.02, 0.403, 5.713], [8.46, 6.946, 13.858], [8.75, 9.792, 13.827], [5.722, 9.828, 12.535], [9.274, 0.494, 12.821], [9.519, 5.231, 10.806], [1.515, 6.399, 13.595], [0.461, 9.756, 5.28], [4.994, 8.363, 12.542], [0.999, 1.764, 8.542], [4.25, 5.218, 10.732], [2.16, 6.698, 7.369], [0.75, 7.103, 9.671], [9.033, 0.476, 17.157], [4.944, 6.432, 6.906], [1.363, 0.512, 5.889], [7.644, 2.281, 9.357], [9.292, 3.181, 12.536], [7.773, 0.113, 8.134], [3.877, 1.418, 9.497], [8.379, 9.39, 5.963], [7.131, 4.003, 11.144], [7.14, 9.61, 7.02], [4.124, 10.233, 6.77], [3.674, 7.267, 7.541], [3.268, 3.433, 12.414], [10.28, 2.947, 6.37], [0.453, 6.015, 10.857], [8.525, 4.469, 11.858], [2.673, 2.297, 13.436], [6.488, 2.66, 10.432], [3.433, 8.875, 12.684], [0.056, 8.493, 7.426], [9.87, 8.713, 5.973], [4.956, 0.703, 12.142], [9.952, 9.542, 14.939], [0.525, 6.736, 12.324], [7.832, 2.856, 16.456], [8.102, 5.6, 12.997], [10.046, 1.882, 14.82], [9.252, 5.818, 6.423], [8.962, 2.128, 6.908], [5.427, 7.566, 11.213], [10.073, 1.896, 13.186], [9.746, 4.379, 5.779], [3.961, 7.389, 9.136], [6.796, 8.162, 7.684], [7.65, 5.815, 6.828], [4.055, 0.388, 8.263], [0.745, 3.134, 7.685], [2.331, 1.976, 9.448], [5.189, 6.676, 23.19], [8.73, 4.29, 21.078], [5.176, 0.45, 19.309], [8.714, 5.766, 19.609], [5.188, 2.792, 24.663], [6.862, 8.321, 20.612], [3.438, 4.088, 24.293], [1.901, 0.331, 19.283], [1.689, 2.792, 24.666], [6.94, 9.339, 24.291], [10.439, 0.309, 22.905], [6.938, 2.838, 22.709], [7.443, 10.078, 14.738], [5.191, 8.044, 24.661], [5.188, 10.484, 24.715], [2.592, 2.832, 14.986], [3.437, 2.837, 22.708], [1.595, 5.78, 19.107], [3.439, 9.338, 24.291], [8.562, 9.465, 20.723], [6.936, 4.088, 24.293], [10.434, 3.137, 20.646], [6.822, 9.621, 18.78], [7.554, 4.19, 18.923], [3.439, 0.31, 22.901], [5.447, 0.857, 17.107], [8.687, 6.674, 23.191], [10.442, 8.089, 22.705], [1.689, 6.931, 20.96], [8.69, 1.685, 21.037], [10.439, 9.336, 24.292], [1.826, 4.239, 20.558], [3.44, 5.561, 22.904], [10.344, 7.1, 19.128], [5.214, 1.737, 21.059], [1.688, 6.674, 23.189], [1.572, 1.698, 20.914], [3.423, 5.522, 15.632], [5.543, 6.895, 17.012], [8.689, 8.043, 24.662], [8.688, 10.485, 24.72], [7.003, 3.066, 20.582], [3.509, 1.728, 19.118], [5.586, 3.17, 14.927], [10.44, 2.836, 22.711], [8.605, 0.389, 19.246], [10.465, 8.477, 20.633], [3.47, 3.056, 20.603], [3.53, 9.625, 18.95], [5.19, 1.425, 23.19], [3.44, 8.087, 22.706], [1.688, 5.234, 24.716], [5.188, 5.234, 24.718], [5.306, 5.786, 18.778], [1.688, 1.424, 23.193], [8.69, 2.794, 24.666], [0.147, 3.612, 16.552], [6.99, 6.834, 19.197], [8.685, 5.234, 24.719], [6.937, 5.56, 22.903], [5.11, 4.192, 20.169], [6.942, 8.089, 22.705], [1.688, 8.043, 24.66], [6.941, 0.312, 22.903], [1.69, 10.484, 24.718], [3.495, 8.2, 20.551], [10.438, 4.088, 24.295], [5.207, 9.509, 20.799], [5.188, 6.949, 21.014], [8.691, 7.035, 21.147], [8.691, 1.426, 23.194], [10.436, 5.56, 22.905], [6.551, 8.999, 16.438], [8.804, 5.505, 17.292], [3.492, 6.674, 19.052], [5.364, 4.225, 17.346], [8.82, 8.311, 17.168], [1.32, 0.663, 17.362], [10.335, 4.558, 19.097], [4.318, 9.225, 15.658], [2.028, 4.377, 16.03], [2.932, 6.003, 12.83], [1.786, 0.08, 14.858], [9.777, 2.203, 18.898], [5.507, 5.646, 15.134], [6.904, 1.681, 19.116], [9.192, 3.512, 17.593], [0.023, 0.509, 16.035], [9.814, 6.914, 16.594], [7.439, 7.015, 15.132], [5.966, 2.607, 16.587], [2.45, 4.304, 17.879], [1.121, 5.067, 14.42], [6.154, 1.732, 11.741], [9.843, 6.766, 14.707], [2.921, 9.228, 14.493], [10.484, 10.064, 19.314], [1.057, 6.29, 17.052], [1.822, 9.418, 20.817]]}, "structure_after_r2SCAN": {"cell_angstrom": [10.5, 10.5, 30.0], "elements": "O O O O O O Si O O O O O Si Si O O Si O O Si O O Si Si O O O Si O Si Si O O O O O Si O O O Si O O Si Si Si O Si Si Si Si Si O O Si Si O O O O O Si O O Si O O O O O O O Hf O Hf Hf O Hf Hf Hf O Hf O O O O O O O Hf Hf O Hf Hf O O O O Hf O O O Hf O O O O Hf O O O O O Hf O O O Hf Hf Hf O Hf O O O Hf Hf O O O O O O O O O O Hf Hf O O O Hf O Th O O O O O O O Nb O O O Th O Nb Nb Nb O Nb O O O O Nb O O O", "tags": "110111010000111101000011111101010110011010100010111110011111100110000001211121212222122121212111212211212112111221112111122221221122122221211122111111111111111111111111111", "positions_angstrom": [[1.197, 1.987, 12.743], [3.868, 1.166, 13.291], [5.738, 10.232, 6.392], [5.304, 7.482, 13.727], [1.655, 4.923, 10.808], [4.042, 0.572, 10.802], [6.43, 6.566, 7.621], [8.564, 8.42, 12.952], [1.25, 0.537, 7.506], [0.655, 1.933, 5.385], [3.642, 8.702, 6.831], [6.142, 5.999, 9.142], [3.026, 4.894, 11.675], [4.966, 6.556, 10.09], [10.056, 1.368, 9.203], [1.876, 7.75, 14.513], [0.728, 7.141, 8.022], [5.053, 2.621, 9.545], [9.621, 7.134, 5.475], [8.644, 1.46, 8.36], [10.139, 5.967, 7.779], [3.02, 0.403, 5.713], [8.497, 7.02, 13.778], [8.777, 9.863, 13.73], [5.746, 9.89, 12.47], [9.296, 0.564, 12.723], [9.542, 5.291, 10.755], [1.543, 6.47, 13.561], [0.461, 9.756, 5.28], [5.017, 8.428, 12.472], [0.999, 1.764, 8.542], [4.3, 5.25, 10.755], [2.16, 6.698, 7.369], [0.767, 7.144, 9.656], [9.063, 0.572, 17.066], [4.944, 6.432, 6.906], [1.363, 0.512, 5.889], [7.648, 2.306, 9.333], [9.315, 3.247, 12.463], [7.773, 0.113, 8.134], [3.884, 1.45, 9.471], [8.379, 9.39, 5.963], [7.15, 4.059, 11.086], [7.14, 9.61, 7.02], [4.124, 10.233, 6.77], [3.674, 7.267, 7.541], [3.287, 3.469, 12.378], [10.28, 2.947, 6.37], [0.481, 6.06, 10.836], [8.543, 4.53, 11.795], [2.675, 2.332, 13.387], [6.491, 2.712, 10.396], [3.451, 8.923, 12.581], [0.056, 8.493, 7.426], [9.87, 8.713, 5.973], [4.969, 0.763, 12.111], [9.981, 9.63, 14.84], [0.554, 6.796, 12.288], [7.874, 2.948, 16.363], [8.122, 5.663, 12.934], [10.064, 1.967, 14.732], [9.252, 5.818, 6.423], [8.962, 2.128, 6.908], [5.483, 7.624, 11.159], [10.093, 1.959, 13.101], [9.746, 4.379, 5.779], [3.961, 7.389, 9.136], [6.796, 8.162, 7.684], [7.65, 5.815, 6.828], [4.055, 0.388, 8.263], [0.745, 3.134, 7.685], [2.338, 1.997, 9.423], [5.243, 6.812, 23.084], [8.785, 4.416, 20.982], [5.226, 0.555, 19.23], [8.774, 5.881, 19.51], [5.242, 2.928, 24.557], [6.919, 8.436, 20.506], [3.493, 4.224, 24.187], [1.954, 0.451, 19.182], [1.743, 2.929, 24.56], [6.994, 9.475, 24.185], [10.493, 0.446, 22.799], [6.993, 2.975, 22.603], [7.466, 10.15, 14.63], [5.245, 8.18, 24.555], [5.243, 10.621, 24.609], [2.595, 2.876, 14.929], [3.491, 2.974, 22.602], [1.648, 5.892, 19.009], [3.493, 9.475, 24.185], [8.614, 9.587, 20.629], [6.991, 4.224, 24.187], [10.49, 3.259, 20.542], [6.871, 9.717, 18.7], [7.634, 4.279, 18.82], [3.493, 0.447, 22.796], [5.519, 0.923, 17.025], [8.741, 6.811, 23.085], [10.496, 8.225, 22.599], [1.731, 7.06, 20.854], [8.738, 1.808, 20.931], [10.493, 9.472, 24.186], [1.888, 4.361, 20.463], [3.494, 5.697, 22.798], [10.389, 7.217, 19.016], [5.269, 1.859, 20.957], [1.742, 6.811, 23.083], [1.63, 1.824, 20.81], [3.477, 5.559, 15.534], [5.587, 6.997, 16.918], [8.743, 8.18, 24.556], [8.742, 10.621, 24.614], [7.058, 3.181, 20.477], [3.569, 1.841, 19.02], [5.616, 3.231, 14.874], [10.494, 2.972, 22.605], [8.66, 0.494, 19.147], [10.518, 8.592, 20.526], [3.527, 3.178, 20.496], [3.581, 9.738, 18.853], [5.244, 1.561, 23.085], [3.494, 8.224, 22.6], [1.743, 5.37, 24.61], [5.242, 5.371, 24.612], [5.34, 5.91, 18.69], [1.743, 1.561, 23.087], [8.744, 2.93, 24.56], [0.204, 3.689, 16.486], [7.041, 6.924, 19.11], [8.739, 5.37, 24.613], [6.992, 5.697, 22.798], [5.171, 4.31, 20.07], [6.996, 8.225, 22.6], [1.742, 8.179, 24.554], [6.995, 0.449, 22.797], [1.744, 10.62, 24.613], [3.54, 8.327, 20.448], [10.492, 4.225, 24.189], [5.26, 9.624, 20.715], [5.238, 7.071, 20.909], [8.751, 7.161, 21.039], [8.745, 1.562, 23.088], [10.491, 5.697, 22.799], [6.573, 9.101, 16.354], [8.871, 5.601, 17.185], [3.534, 6.802, 18.957], [5.442, 4.332, 17.277], [8.882, 8.41, 17.07], [1.363, 0.756, 17.266], [10.394, 4.668, 19.005], [4.337, 9.333, 15.556], [2.073, 4.436, 15.964], [2.954, 6.061, 12.795], [1.798, 0.153, 14.762], [9.838, 2.31, 18.807], [5.558, 5.714, 15.06], [6.947, 1.793, 19.008], [9.23, 3.608, 17.504], [0.054, 0.594, 15.943], [9.883, 7.018, 16.511], [7.473, 7.105, 15.041], [6.013, 2.685, 16.533], [2.517, 4.4, 17.812], [1.151, 5.132, 14.373], [6.155, 1.806, 11.717], [9.88, 6.838, 14.621], [2.949, 9.316, 14.394], [10.536, 10.171, 19.221], [1.124, 6.375, 16.97], [1.876, 9.546, 20.715]]}, "run_times": ["melt and quench of 2 cells with the learned potential PET-MAD, 64 runs (171 atoms): 2,318 to 5,538 s each on 4 vCPUs (AMD EPYC, Intel Xeon).", "r²SCAN relaxation, 128 runs (171 atoms): 137 to 704 s each on 16 vCPUs (AMD EPYC, Intel Xeon).", "HSE06 single point, 4 runs (171 atoms): 494 to 1,164 s each on 16 vCPUs (AMD EPYC, Intel Xeon)."]}